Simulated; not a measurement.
{"formula": "SrThN2", "space_group": "R-3m", "property": "refractive index and optical absorption", "method": {"name": "r²SCAN by independent particles, moved to HSE06's gap, without excitons, local fields, phonons or spin–orbit coupling", "program": "dft", "known_error": "In our tests on 54 crystals with direct gaps over 1.2 eV, it missed the refractive index measured below the gap by 3% on average, while Abbe numbers were about a quarter too high, and absorption near the edge was often only half the measured."}, "notes": ["The onsets share the error of HSE06's gap. In our tests on 150 semiconductors to which it gave 1 to 4 eV, HSE06 missed the measured gap by 0.3 eV on average, and was up to about 1 eV too narrow in ionic ones.", "Coordinates of k are in the reciprocal axes of the conventional cell.", "The remaining notes are on the crystal's structure and ground state.", "The gap in r²SCAN is typically 20 to 30% too narrow, by our tests.", "With spin–orbit coupling a gap in r²SCAN is usually too narrow, so it needn't be nearer the real one than the gap without."], "caution": "Some of these results are doubtful; see the notes after them.", "structure": {"cell": {"a": 3.725, "c": 18.259}, "sites": [["Sr", "3a", 0, 0, 0], ["Th", "3b", 0, 0, 0.5], ["N", "6c", 0, 0, 0.2368]], "relaxed_in": "r²SCAN", "starting_structure": "a calculated one, made by putting other elements into a structure from the Materials Project or the Crystallography Open Database and relaxing it with the learned potential PET-OMat"}, "values": {"refractive_index_at_long_wavelengths": 2.51, "electronic_permittivity": 6.31, "refractive_index_at_589_nm": 2.88, "refractive_index_at_589_nm_by_polarisation": {"across c": 2.99, "along c": 2.66}, "birefringence_at_long_wavelengths": 0.145, "birefringence_at_589_nm": 0.333, "abbe_number": null, "onset_of_direct_absorption_at_1_per_μm_eV": 2.01, "onset_above_band_gap_eV": 0.11, "onset_of_direct_absorption_at_10_per_μm_eV": 2.48, "direct_absorption_at_589_nm_per_μm": 3.5, "efficiency_of_an_ideal_solar_cell_0.5_μm_thick_by_direct_absorption_percent": 21.3}, "ground_state": {"method": "r²SCAN", "program": "dft", "energy_above_hull_meV_per_atom": 0, "magnetic_order": "none"}, "notes_on_the_results": {"notes": ["Every transition is moved up by 0.67 eV, which makes the least direct gap 1.90 eV, as in HSE06. That is also its band gap.", "The transition across r²SCAN's least direct gap, at the zone-boundary point k = (0, 0.5, 1), is forbidden or nearly so: its Kane energy 2|p|²/m is under 0.01 eV. No transition at that point up to 3.0 eV higher has a mean Kane energy of 1 eV.", "Some polarisation reaches 1 per μm at 2.00 eV, and at 2.35 eV all of them do, a spread of 0.35 eV. By axis, it is first reached at 2.00 eV across c and 2.35 eV along c.", "Up to 9 eV, the mean ε₂, smoothed by 0.1 eV, has peaks of 7.1 at 5.9 eV and 7.2 at 7.0 eV.", "Light of 589 nm lies above the direct gap, so the index there is the real part of a complex one, which we haven't tested and which can change fast with the wavelength. The mean index rises by 0.0993 from 656 to 486 nm, for an Abbe number of 19.0, which doesn't count, since the crystal absorbs at or near those wavelengths.", "Sunlight (AM1.5G) offers 17.0 mA/cm² above the band gap of 1.90 eV, of which a film 500 nm thick on a mirror, with no reflection at its front, absorbs 14.5. With only the radiative loss of a perfect absorber with that gap, a film's efficiency would be 21.3%.", "Spin–orbit coupling, which is left out, narrows the least direct gap by 0.33 eV, and may move the onsets by as much. The absorption at 589 nm could then be much stronger. A solar cell's efficiency could be far from this one.", "The remaining notes are on the crystal's structure and ground state.", "Learned potentials relaxed some other structures of this formula and put them higher, and DFT didn't calculate them, so one may still be lower."]}, "run_times": {"this_property": ["HSE06 single point with band energies (4 atoms, 196 k-points, bands at 3 k-points): 8 s on 16 vCPUs (AMD EPYC 9R45).", "r²SCAN single point with independent-particle optics (4 atoms, 256 k-points, 49 bands, k·p interpolation between the k-points): 13 s on 4 vCPUs (Intel Xeon 6975P-C).", "r²SCAN single point with independent-particle optics (4 atoms, 256 k-points, 1 k-point for the optics, 24 empty bands): 5 s on 4 vCPUs (Intel Xeon 6975P-C).", "Together these used 3.3 vCPU-minutes."]}}